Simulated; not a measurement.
{"series": "Core levels after adsorption of H2S and the thiols, RSH, on dried amorphous SiO₂, with strained, exposed Si and 1.4 free OH per nm²", "what_changes": "the group R", "about": "These values are gathered from the members' own records, and the series may have further members that aren't given here. A pair of members is compared in the methods that have both. The methods disagree on it if two put it in opposite orders, each by more than any stated margin, and it's otherwise too close to tell if one is within that margin. Signs are counted likewise. A percentage is null where the mean size is within the margin. Agreement between methods doesn't show that they're right.", "quantities": [{"quantity": "S 2p3/2 binding energy from the clean face's vacuum level, in eV", "methods_and_checks": ["Plane-wave PAW DFT in VASP 6.6.1, as the difference of total energies with and without a core hole, corrected on a surface for the hole's periodic images. Each functional takes the same structure, which r²SCAN+rVV10 in our DFT code relaxed, mostly from a learned potential's proposal. Each element's binding energies are tied to one measured line, so the functionals' agreement on their size shows little, and it's their changes between members that test them. The runs have a frozen core, and on our test molecules r²SCAN's 2p shifts of Al, Si, P and S were on average 6 to 7% larger than all-electron PySCF's, by up to 0.6 eV, and some metals' were off by as large a share or more. A small shift whose initial- and final-state parts nearly cancel can be off by a larger one. A member with unlike atoms of an element gives the sort that its note names. Unless the quantity names an element, that atom can be of another element from one member to the next, as the one that binds comes first. Outside metals each face has its own zero, its vacuum level, so a change of binding energy between faces includes that of their potentials, and spectra wouldn't show it as it stands. Members can differ in their site and coverage, and their own records have the known errors."], "members": [{"member": "H2S", "note": "2p3/2 of S in H2S, bonded to 2 H, and to Si of the surface; its sort is unchecked against measurements", "r²SCAN": 171.73, "HSE06": 171.77, "PBEsol": 171.61}, {"member": "MeSH", "note": "2p3/2 of S in MeSH, bonded to H and C, and to Si of the surface; its sort is unchecked against measurements", "r²SCAN": 171.19, "HSE06": 171.24, "PBEsol": 171.13}, {"member": "EtSH", "note": "2p3/2 of S in EtSH, bonded to H and C, and to Si of the surface; its sort is unchecked against measurements", "r²SCAN": 170.91, "HSE06": 170.97, "PBEsol": 170.84}, {"member": "BuSH", "note": "2p3/2 of S in BuSH, bonded to H and C, and to Si of the surface; its sort is unchecked against measurements", "r²SCAN": 170.81, "HSE06": 170.88, "PBEsol": 170.75}, {"member": "HexSH", "note": "2p3/2 of S in HexSH, bonded to H and C, and to Si of the surface; its sort is unchecked against measurements", "r²SCAN": 170.76, "HSE06": 170.83, "PBEsol": 170.7}, {"member": "PhSH", "note": "2p3/2 of S in PhSH, bonded to H and C, and to Si of the surface; its sort is unchecked against measurements", "r²SCAN": 170.87, "HSE06": 170.96, "PBEsol": 170.81}], "agreement": {"margin": 0.1, "all methods": {"on_each_member's_sign": {"agree": 6, "disagree": 0}, "on_each_pair's_order": {"agree": 11, "disagree": 0, "too_close_to_tell": 4}}, "HSE06 against r²SCAN": {"on_each_member's_sign": {"agree": 6, "disagree": 0}, "on_each_pair's_order": {"agree": 11, "disagree": 0, "too_close_to_tell": 4}, "mean_difference": 0.0633, "mean_absolute_difference_as_percent_of_the_mean_size": 0.0, "mean_absolute_difference_in_changes_between_members_as_percent_of_their_mean_size": 5.3}, "PBEsol against r²SCAN": {"on_each_member's_sign": {"agree": 6, "disagree": 0}, "on_each_pair's_order": {"agree": 11, "disagree": 0, "too_close_to_tell": 4}, "mean_difference": -0.0717, "mean_absolute_difference_as_percent_of_the_mean_size": 0.0, "mean_absolute_difference_in_changes_between_members_as_percent_of_their_mean_size": 5.5}}}, {"quantity": "shift of the named atom's line from the free molecule's, in eV", "methods_and_checks": ["Plane-wave PAW DFT in VASP 6.6.1, as the difference of total energies with and without a core hole, corrected on a surface for the hole's periodic images. Each functional takes the same structure, which r²SCAN+rVV10 in our DFT code relaxed, mostly from a learned potential's proposal. Each element's binding energies are tied to one measured line, so the functionals' agreement on their size shows little, and it's their changes between members that test them. The runs have a frozen core, and on our test molecules r²SCAN's 2p shifts of Al, Si, P and S were on average 6 to 7% larger than all-electron PySCF's, by up to 0.6 eV, and some metals' were off by as large a share or more. A small shift whose initial- and final-state parts nearly cancel can be off by a larger one. A member with unlike atoms of an element gives the sort that its note names. Unless the quantity names an element, that atom can be of another element from one member to the next, as the one that binds comes first. Outside metals each face has its own zero, its vacuum level, so a change of binding energy between faces includes that of their potentials, and spectra wouldn't show it as it stands. Members can differ in their site and coverage, and their own records have the known errors."], "members": [{"member": "H2S", "note": "2p3/2 of S in H2S, bonded to 2 H, and to Si of the surface; counted from free H2S's S bonded to 2 H; its sort is unchecked against measurements", "r²SCAN": 1.53, "HSE06": 1.57, "PBEsol": 1.41}, {"member": "MeSH", "note": "2p3/2 of S in MeSH, bonded to H and C, and to Si of the surface; counted from free MeSH's S bonded to H and C; its sort is unchecked against measurements", "r²SCAN": 1.73, "HSE06": 1.77, "PBEsol": 1.62}, {"member": "EtSH", "note": "2p3/2 of S in EtSH, bonded to H and C, and to Si of the surface; counted from free EtSH's S bonded to H and C; its sort is unchecked against measurements", "r²SCAN": 1.73, "HSE06": 1.78, "PBEsol": 1.62}, {"member": "BuSH", "note": "2p3/2 of S in BuSH, bonded to H and C, and to Si of the surface; counted from free BuSH's S bonded to H and C; its sort is unchecked against measurements", "r²SCAN": 1.76, "HSE06": 1.81, "PBEsol": 1.66}, {"member": "PhSH", "note": "2p3/2 of S in PhSH, bonded to H and C, and to Si of the surface; counted from free PhSH's S bonded to H and C; its sort is unchecked against measurements", "r²SCAN": 1.47, "HSE06": 1.54, "PBEsol": 1.37}], "agreement": {"margin": 0.1, "all methods": {"on_each_member's_sign": {"agree": 5, "disagree": 0}, "on_each_pair's_order": {"agree": 6, "disagree": 0, "too_close_to_tell": 4}}, "HSE06 against r²SCAN": {"on_each_member's_sign": {"agree": 5, "disagree": 0}, "on_each_pair's_order": {"agree": 6, "disagree": 0, "too_close_to_tell": 4}, "mean_difference": 0.05, "mean_absolute_difference_as_percent_of_the_mean_size": 3.0, "mean_absolute_difference_in_changes_between_members_as_percent_of_their_mean_size": 9.0}, "PBEsol against r²SCAN": {"on_each_member's_sign": {"agree": 5, "disagree": 0}, "on_each_pair's_order": {"agree": 6, "disagree": 0, "too_close_to_tell": 4}, "mean_difference": -0.108, "mean_absolute_difference_as_percent_of_the_mean_size": 6.6, "mean_absolute_difference_in_changes_between_members_as_percent_of_their_mean_size": 6.4}}}, {"quantity": "shift from the substrate's own line, of a surface atom that the species has changed, in eV", "methods_and_checks": ["Plane-wave PAW DFT in VASP 6.6.1, as the difference of total energies with and without a core hole, corrected on a surface for the hole's periodic images. Each functional takes the same structure, which r²SCAN+rVV10 in our DFT code relaxed, mostly from a learned potential's proposal. Each element's binding energies are tied to one measured line, so the functionals' agreement on their size shows little, and it's their changes between members that test them. The runs have a frozen core, and on our test molecules r²SCAN's 2p shifts of Al, Si, P and S were on average 6 to 7% larger than all-electron PySCF's, by up to 0.6 eV, and some metals' were off by as large a share or more. A small shift whose initial- and final-state parts nearly cancel can be off by a larger one. A member with unlike atoms of an element gives the sort that its note names. Unless the quantity names an element, that atom can be of another element from one member to the next, as the one that binds comes first. Outside metals each face has its own zero, its vacuum level, so a change of binding energy between faces includes that of their potentials, and spectra wouldn't show it as it stands. Members can differ in their site and coverage, and their own records have the known errors."], "members": [{"member": "H2S", "note": "2p3/2 of surface Si bonded to 4 O, and to S of the species; its sort is unchecked against measurements", "r²SCAN": 0.7, "HSE06": 0.77, "PBEsol": 0.67}, {"member": "MeSH", "note": "2p3/2 of surface Si bonded to 4 O, and to S of the species; its sort is unchecked against measurements", "r²SCAN": 0.49, "HSE06": 0.55, "PBEsol": 0.47}, {"member": "EtSH", "note": "2p3/2 of surface Si bonded to 4 O, and to S of the species; its sort is unchecked against measurements", "r²SCAN": 0.44, "HSE06": 0.51, "PBEsol": 0.42}, {"member": "BuSH", "note": "2p3/2 of surface Si bonded to 4 O, and to S of the species; its sort is unchecked against measurements", "r²SCAN": 0.42, "HSE06": 0.49, "PBEsol": 0.41}, {"member": "HexSH", "note": "2p3/2 of surface Si bonded to 4 O, and to S of the species; its sort is unchecked against measurements", "r²SCAN": 0.39, "HSE06": 0.46, "PBEsol": 0.37}, {"member": "PhSH", "note": "2p3/2 of surface Si bonded to 4 O, and to S of the species; its sort is unchecked against measurements", "r²SCAN": 0.39, "HSE06": 0.47, "PBEsol": 0.38}], "agreement": {"margin": 0.1, "all methods": {"on_each_member's_sign": {"agree": 6, "disagree": 0}, "on_each_pair's_order": {"agree": 5, "disagree": 0, "too_close_to_tell": 10}}, "HSE06 against r²SCAN": {"on_each_member's_sign": {"agree": 6, "disagree": 0}, "on_each_pair's_order": {"agree": 5, "disagree": 0, "too_close_to_tell": 10}, "mean_difference": 0.07, "mean_absolute_difference_as_percent_of_the_mean_size": 14.8, "mean_absolute_difference_in_changes_between_members_as_percent_of_their_mean_size": 5.3}, "PBEsol against r²SCAN": {"on_each_member's_sign": {"agree": 6, "disagree": 0}, "on_each_pair's_order": {"agree": 5, "disagree": 0, "too_close_to_tell": 10}, "mean_difference": -0.0183, "mean_absolute_difference_as_percent_of_the_mean_size": 3.9, "mean_absolute_difference_in_changes_between_members_as_percent_of_their_mean_size": 7.0}}}, {"quantity": "C 1s binding energy from the clean face's vacuum level, in eV", "methods_and_checks": ["Plane-wave PAW DFT in VASP 6.6.1, as the difference of total energies with and without a core hole, corrected on a surface for the hole's periodic images. Each functional takes the same structure, which r²SCAN+rVV10 in our DFT code relaxed, mostly from a learned potential's proposal. Each element's binding energies are tied to one measured line, so the functionals' agreement on their size shows little, and it's their changes between members that test them. The runs have a frozen core, and on our test molecules r²SCAN's 2p shifts of Al, Si, P and S were on average 6 to 7% larger than all-electron PySCF's, by up to 0.6 eV, and some metals' were off by as large a share or more. A small shift whose initial- and final-state parts nearly cancel can be off by a larger one. A member with unlike atoms of an element gives the sort that its note names. Unless the quantity names an element, that atom can be of another element from one member to the next, as the one that binds comes first. Outside metals each face has its own zero, its vacuum level, so a change of binding energy between faces includes that of their potentials, and spectra wouldn't show it as it stands. Members can differ in their site and coverage, and their own records have the known errors."], "members": [{"member": "MeSH", "note": "1s of C in MeSH, bonded to 3 H and S; its sort is unchecked against measurements", "r²SCAN": 292.21, "HSE06": 292.25, "PBEsol": 292.13}, {"member": "EtSH", "note": "1s of C in EtSH, bonded to 2 H, C and S; its sort is unchecked against measurements", "r²SCAN": 292.34, "HSE06": 292.4, "PBEsol": 292.28}, {"member": "BuSH", "note": "1s of C in BuSH, bonded to 2 H, C and S; its sort is unchecked against measurements", "r²SCAN": 292.16, "HSE06": 292.23, "PBEsol": 292.11}, {"member": "HexSH", "note": "1s of C in HexSH, bonded to 2 H, C and S; its sort is unchecked against measurements", "r²SCAN": 292.14, "HSE06": 292.21, "PBEsol": 292.11}, {"member": "PhSH", "note": "1s of C in PhSH, bonded to 2 C and S; its sort is unchecked against measurements", "r²SCAN": 291.74, "HSE06": 291.81, "PBEsol": 291.77}], "agreement": {"margin": 0.1, "all methods": {"on_each_member's_sign": {"agree": 5, "disagree": 0}, "on_each_pair's_order": {"agree": 7, "disagree": 0, "too_close_to_tell": 3}}, "HSE06 against r²SCAN": {"on_each_member's_sign": {"agree": 5, "disagree": 0}, "on_each_pair's_order": {"agree": 7, "disagree": 0, "too_close_to_tell": 3}, "mean_difference": 0.062, "mean_absolute_difference_as_percent_of_the_mean_size": 0.0, "mean_absolute_difference_in_changes_between_members_as_percent_of_their_mean_size": 5.5}, "PBEsol against r²SCAN": {"on_each_member's_sign": {"agree": 5, "disagree": 0}, "on_each_pair's_order": {"agree": 7, "disagree": 0, "too_close_to_tell": 3}, "mean_difference": -0.038, "mean_absolute_difference_as_percent_of_the_mean_size": 0.0, "mean_absolute_difference_in_changes_between_members_as_percent_of_their_mean_size": 19.7}}}]}